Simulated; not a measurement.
{"title": "the first reaction of H₂O₂ near the C–Si back bond of (*Si)₂(*SiH)CH, on Si(100)-(2×1), with one H on each dimer atom", "sort": "an etchant's first reaction at a bond", "process": "chemical etching, by neutral molecules or atoms in a vacuum, with no ions, light or solvent", "equation": "the surface + H₂O₂(g) → H₂O (near the surface, with no covalent bond to it) + O (on its neighbour Si41 and a further Si50), with the surface's Si41–Si50 parted", "notation": "A star marks an atom that is bound to the rest of the solid, a dot a dangling bond, and (g) one molecule or atom in the gas.", "surface": "Si(100)-(2×1), with one H on each dimer atom. C took the place of the reacting Si atom.", "molecules": ["H₂O₂, hydrogen peroxide"], "method": {"slab": "The slab was cut from the bulk crystal, with 7 atomic layers and an H-capped back. The lowest 2 layers and their H are held. For this record DFT relaxed all but the 32 held atoms of the slab's 80 (Si₅₅CH₂₄), in a periodic cell of 10.87 by 10.87 Å at 90° (1.18 nm²) that is 25 Å high. The cell's sides and the held atoms' places were set beforehand, with our DFT code, another plane-wave PAW code.", "dft": "Plane-wave PAW DFT in VASP 6.6.1, with a cutoff of 500 eV, a 2×2 mesh of k-points shifted from Γ by 0.5 and 0.5 of a step, Gaussian smearing of 0.01 eV and a dipole correction. Each gas is one molecule in a box, at the same cutoff. The PAW datasets are VASP's C_GW_new, H_GW, O_GW_new and Si, whose projectors are applied in real space on slabs. Structures were converged on r²SCAN+rVV10's own forces, to 0.03 eV/Å unless a doubt says otherwise, by our optimiser, in which a learned potential only chooses the next point. Each energy is then a single point from a fresh start, with its total moment held at a whole number. Where a closed shell on a slab had orbitals that polarise easily, or a narrow gap, a start with opposed moments was tried too, and a triplet if that won, if the gap was narrow or, in r²SCAN+rVV10, if one atom had filled and empty levels close together. A molecule with a small gap was tried at other total moments. Other methods began from r²SCAN+rVV10's moments, and on a slab kept an open shell's total. The lowest state is given, and that search can miss a lower one. The values in HSE06-D3(BJ), rev-vdW-DF2 and RPBE are such single points on r²SCAN+rVV10's structures, and not those methods' own minima or saddles. RPBE has no dispersion term, so can put a state that dispersion binds, as it does a large adsorbed molecule, far too high. Short launches in RPBE start each run, seed its spins, and print the charges of r²SCAN+rVV10's orbitals, which they then hold still. Their energies and forces, of which VASP can warn, aren't used. HSE06's exact exchange is on VASP's coarser grid (PRECFOCK = Fast), which by an estimate puts about 1% of such cases off by 0.02 to 0.05 eV, or over 10% of a small value.", "search": "Paths were searched with the potential PET-MAD (PET-MAD-S 1.6, learned from r²SCAN without spin), with D3(BJ) added. From 5 choices of reacting atoms it relaxed 112 poses with the bonds half made, tried to climb from 18 of them to saddles, and drove the bonds from 10 other starts, and found 24 paths, repeats included. The choices were of these sorts: end on; side on. 5 of the lowest paths were then tried in DFT. The record gives one that runs downhill from the gas if there is one, and otherwise the lowest, preferring those without side reactions. Each saddle has a negative curvature in DFT, and was followed down on both sides. A lower path, or another reaction altogether, may exist. Any barrier between the gas and the path's start wasn't searched for in DFT. Beside those counts, a second search from 40 new starts, with another learned potential, offered DFT no further path. Paths that begin after some other reaction were refused.", "clusters": "A value “on a cluster” is the slab's in HSE06-D3(BJ), plus the named method's less HSE06-D3(BJ)'s on CH20O2Si9, which is cut from each structure around the reacting atoms, with H on its 14 cut bonds. A gas is its own cluster. Those runs are PySCF's, all-electron and scalar-relativistic (X2C), with density fitting and no counterpoise correction. The functionals are in x2c-TZVPPall with added diffuse functions, and the VV10 and rVV10 terms are evaluated on densities that were converged without them. Whatever the cluster leaves out, such as most of a molecule's binding by dispersion, stays the hybrid's. As a test of the cut, the change from r²SCAN+rVV10 to HSE06-D3(BJ) in the barrier differs by 0.01 eV between cluster and slab, or 1% of that value. In six steps of deposition, ωB97M-V's values on a cluster lay a mean 0.07 eV (6%) from its values on the whole slab in our DFT code, mostly binding more, and 0.19 eV (25%) for one adsorption.", "zero_point_terms": "They are harmonic, from the vibrations of 14 atoms at and around the reacting bonds, with all the others held. DFT's are from central differences of 0.03 Å, which soften the turning of an X–H, so that a free H₂'s or HF's reads up to about 200i cm⁻¹. "}, "known_errors": ["Where 17 saddles from the same search were set against experiments, mostly for small molecules on silicon and metals, r²SCAN+rVV10's energy from the gas was off by 0.38 eV on average (70% of their mean size), and too low in 16. Against seven measured activation energies of eliminations from silanes, halodisilanes and germanes in the gas, r²SCAN+rVV10 with zero-point terms was off by 0.18 eV on average (8%), and missed our mark on the changes between like reactions (0.28 eV off, or about 100% of their mean size). On those molecules ωB97M-V (7%) and CCSD(T) (5%) met our marks. The highest step of one atom's removal didn't predict the measured activation energies of eight whole etches of Si and SiO₂, and missed our mark. Three of those, all by halogens or their atoms, had a stage for which no path to a stable product was found, and the other five were off by 0.8 eV on average (about 80%). These checks, and any counts of repeated searches, are from calculations in our DFT code, another code. The quickest 26 of 28 steps that were searched afresh in both codes had the same sort of outcome, though in one a search found only a part of the path. Their r²SCAN+rVV10 barriers and other energies differed by a mean 0.018 eV (under 2%), and by at most 0.05 eV but for two reaction energies (0.13 and 0.28 eV), whose searches probably found different products. The other 2 weren't compared.", "In a random 44 steps with a whole barrier, a harder search from another seed moved that by a mean 0.04 eV (3%), and lowered no highest saddle by over 0.05 eV, but in two it found only a barrier 0.3 or 0.5 eV (5 or 48%) higher. Of eight with a partial or stray path, it lowered one by 1.05 eV (75% of those barriers' mean). Of 11 with no barrier, it gave a saddle in one. ", "Energies are electronic ones, extrapolated to no smearing, with no zero-point, thermal or entropy terms and no spin–orbit coupling. They hold for this slab and coverage, and the slab's size wasn't varied for this case.", "Only this bond was searched, so the etchant may react more easily at another. "], "doubts": ["This is the flat monohydride, whereas a wafer that was last cleaned in HF is rougher and richer in H.", "Some of these results are doubtful; see the notes after them."], "reacting_bonds": {"mechanism_searched": "A search for the cleavage of just this bond found no path from the whole etchant and surface. So this one asked only for one O–O bond's parting beside it, and the equation tells what followed.", "how_the_search_began": "side on", "bonds_to_break": ["O81–O82"], "pairs_that_the_search_drew_together": ["C49–O81", "Si41–O82"], "bonds_free_to_break_or_stay": ["C49–Si41"]}, "outcome": "One saddle was found on the path.", "values": [{"quantity": "barrier", "definition": "The energy of the saddle less that of the path's start.", "eV": {"r²SCAN+rVV10": 0.53, "HSE06-D3(BJ)": 0.85, "rev-vdW-DF2": 0.41, "RPBE": 0.57, "ωB97M-V on a cluster": 1.02}, "agreement": "The slab's 3 methods with dispersion span 0.44 eV, or 83% of r²SCAN+rVV10's value.", "zero_point_term_to_add_eV": {"r²SCAN+rVV10": -0.05}}, {"quantity": "saddle's energy from the gas", "definition": "The energy of the saddle less that of the reactants apart. It's negative where the saddle lies below the gas's level.", "eV": {"r²SCAN+rVV10": 0.13, "HSE06-D3(BJ)": 0.51, "rev-vdW-DF2": 0.04, "RPBE": 0.65, "ωB97M-V on a cluster": 0.66}, "agreement": "The slab's 3 methods with dispersion agree on the sign, and span 0.47 eV, or 362% of r²SCAN+rVV10's value. RPBE, without dispersion, has the same sign as r²SCAN+rVV10.", "zero_point_term_to_add_eV": {"r²SCAN+rVV10": -0.01}}, {"quantity": "reverse barrier", "definition": "The energy of the saddle less that of the path's end.", "eV": {"r²SCAN+rVV10": 5.77, "HSE06-D3(BJ)": 5.98, "rev-vdW-DF2": 5.29, "RPBE": 5.25, "ωB97M-V on a cluster": 6.42}, "agreement": "The slab's 3 methods with dispersion span 0.69 eV, or 12% of r²SCAN+rVV10's value.", "zero_point_term_to_add_eV": {"r²SCAN+rVV10": -0.08}}, {"quantity": "largest rise", "definition": "Each method's own largest rise from one state to a later one, between the reactants and the products, among the states that it calculated. In r²SCAN+rVV10 it's from the path's start to the saddle.", "eV": {"r²SCAN+rVV10": 0.53, "HSE06-D3(BJ)": 0.85, "rev-vdW-DF2": 0.41, "RPBE": 0.65, "ωB97M-V on a cluster": 1.02}, "agreement": "The slab's 3 methods with dispersion span 0.44 eV, or 83% of r²SCAN+rVV10's value.", "zero_point_term_to_add_eV": {"r²SCAN+rVV10": -0.05}}, {"quantity": "adsorption energy", "definition": "The energy of the path's start less that of the reactants apart. It's negative where the gas binds, before it reacts. Only places near the reacting sites were searched.", "eV": {"r²SCAN+rVV10": -0.4, "HSE06-D3(BJ)": -0.34, "rev-vdW-DF2": -0.37, "RPBE": 0.08, "ωB97M-V on a cluster": -0.36}, "agreement": "The slab's 3 methods with dispersion agree on the sign, and span 0.06 eV, or 15% of r²SCAN+rVV10's value. RPBE, without dispersion, has the opposite sign to r²SCAN+rVV10.", "zero_point_term_to_add_eV": {"r²SCAN+rVV10": 0.03}}, {"quantity": "reaction energy", "definition": "The energy of the path's end less that of the reactants apart. It's negative where the step releases energy. The product is the minimum in which this path ends, and may not be the lowest.", "eV": {"r²SCAN+rVV10": -5.64, "HSE06-D3(BJ)": -5.47, "rev-vdW-DF2": -5.26, "RPBE": -4.6, "ωB97M-V on a cluster": -5.76}, "agreement": "The slab's 3 methods with dispersion agree on the sign, and span 0.38 eV, or 7% of r²SCAN+rVV10's value. RPBE, without dispersion, has the same sign as r²SCAN+rVV10.", "zero_point_term_to_add_eV": {"r²SCAN+rVV10": 0.06}}], "rate_constants": {"about": "log₁₀ of rates in s⁻¹ over one saddle at one site, by harmonic transition-state theory. Each takes its method's energies, and r²SCAN+rVV10's quantum vibrations of the atoms that the zero-point terms cover, with those under 50 cm⁻¹ raised to that. The spread is that of the methods with dispersion. It isn't the whole error, since tunnelling, other paths, anharmonic motion and the other atoms' entropy are left out. None is given where a barrier is too low for the theory, or from a molecule that the method binds by under 3kT. They haven't been checked against measurements, and aren't rates of growth or etching.", "tables": [{"of": "From the gas over the saddle. It's for a free site and an ideal gas at 1 Torr, and holds while adsorbed molecules mostly desorb again. None is given where they would mostly fill the site.", "rates": [{"celsius": 25, "log10_per_second": {"r²SCAN+rVV10": -0.1, "HSE06-D3(BJ)": -6.5, "rev-vdW-DF2": 1.5, "RPBE": -8.8, "ωB97M-V on a cluster": -9.0}, "spread_in_decades": 10.5}, {"celsius": 250, "log10_per_second": {"r²SCAN+rVV10": 1.0, "HSE06-D3(BJ)": -2.6, "rev-vdW-DF2": 1.9, "RPBE": -3.9, "ωB97M-V on a cluster": -4.0}, "spread_in_decades": 5.9}, {"celsius": 600, "log10_per_second": {"r²SCAN+rVV10": 1.8, "HSE06-D3(BJ)": -0.3, "rev-vdW-DF2": 2.4, "RPBE": -1.1, "ωB97M-V on a cluster": -1.2}, "spread_in_decades": 3.6}]}, {"of": "From the path's start over the saddle. The molecule can desorb instead, so this doesn't rank gases by how readily they react.", "rates": [{"celsius": 25, "log10_per_second": {"r²SCAN+rVV10": 3.8, "HSE06-D3(BJ)": -1.7, "rev-vdW-DF2": 5.8, "RPBE": null, "ωB97M-V on a cluster": -4.5}, "spread_in_decades": 10.3}, {"celsius": 250, "log10_per_second": {"r²SCAN+rVV10": 7.3, "HSE06-D3(BJ)": 4.2, "rev-vdW-DF2": 8.5, "RPBE": null, "ωB97M-V on a cluster": 2.6}, "spread_in_decades": 5.9}, {"celsius": 600, "log10_per_second": {"r²SCAN+rVV10": 9.2, "HSE06-D3(BJ)": 7.4, "rev-vdW-DF2": 9.9, "RPBE": null, "ωB97M-V on a cluster": 6.4}, "spread_in_decades": 3.5}]}, {"of": "Backwards from the path's end over the saddle.", "rates": [{"celsius": 25, "log10_per_second": {"r²SCAN+rVV10": -83.6, "HSE06-D3(BJ)": -87.1, "rev-vdW-DF2": -75.6, "RPBE": -74.8, "ωB97M-V on a cluster": -94.5}, "spread_in_decades": 18.9}, {"celsius": 250, "log10_per_second": {"r²SCAN+rVV10": -42.1, "HSE06-D3(BJ)": -44.1, "rev-vdW-DF2": -37.5, "RPBE": -37.0, "ωB97M-V on a cluster": -48.3}, "spread_in_decades": 10.8}, {"celsius": 600, "log10_per_second": {"r²SCAN+rVV10": -19.9, "HSE06-D3(BJ)": -21.1, "rev-vdW-DF2": -17.2, "RPBE": -16.9, "ωB97M-V on a cluster": -23.7}, "spread_in_decades": 6.5}]}]}, "states": {"about": "All of these are r²SCAN+rVV10's, unless a key names another method. An atom's number is its place in the cell, and a bonded neighbour is any atom within about 1.3 times the sum of the covalent radii, which at a saddle can be a mere contact. Energies count from the surface before the step, with any arriving gas far away. An imaginary wavenumber is from DFT's curvature along a direction that the optimiser's model gave, so its size is roughly a lower limit. Stiff vibrations are the harmonic ones above 1300 cm⁻¹, of the atoms around the reacting bonds alone. A slab's gap and edges are those of the whole thin slab at its k-points, surface states and underside included, so they aren't the material's own. Those points omit Γ, so they can overstate even the slab's gap, and serve only to compare states. Where a molecule has no bound empty level, its LUMO is a state of its box. The dipole is the whole cell's, and is positive where its positive end is on top. Bader's charges are left out where their basins were doubtful, and on a slab with covalent bonds between like atoms, where their signs can mislead. Hirshfeld's are on another scale, and are usually several times smaller. ", "in_order": [{"state": "the surface before the step", "is": "a minimum", "lengths_Å": {"C49–Si41": 1.96}, "stiff_vibrations_per_cm": [2145, 2157, 3012], "bonded_neighbours_Å": {"Si41": "C49 1.96, Si37 2.33, Si34 2.41, Si50 2.41", "C49": "H73 1.10, Si48 1.96, Si41 1.96, Si52 1.98"}, "hirshfeld_charges_e": {"Si41": 0.1, "C49": -0.25}, "gap_eV": {"r²SCAN+rVV10": 1.65, "HSE06-D3(BJ)": 2.08}, "band_edges_from_the_vacuum_eV": {"r²SCAN+rVV10": {"highest_filled": -5.2, "lowest_empty": -3.55}, "HSE06-D3(BJ)": {"highest_filled": -5.43, "lowest_empty": -3.35}}, "dipole_e_Å": 0.09}, {"state": "the arriving gas", "is": "a molecule of H₂O₂", "lengths_Å": {"O81–O82": 1.45}, "stiff_vibrations_per_cm": [1326, 1430, 3721, 3733], "bonded_neighbours_Å": {"O81": "H83 0.97, O82 1.45", "O82": "H84 0.97, O81 1.45"}, "hirshfeld_charges_e": {"O81": -0.16, "O82": -0.16}, "homo_lumo_gap_eV": {"r²SCAN+rVV10": 5.91, "HSE06-D3(BJ)": 7.35}}, {"state": "the path's start", "is": "a minimum", "energy_eV": -0.4, "lengths_Å": {"O81–O82": 1.45, "C49–O81": 3.24, "Si41–O82": 4.06, "C49–Si41": 1.95}, "stiff_vibrations_per_cm": [1321, 1427, 2145, 2155, 3043, 3552, 3702], "bonded_neighbours_Å": {"Si41": "C49 1.95, Si37 2.33, Si34 2.41, Si50 2.41", "C49": "H73 1.10, Si48 1.95, Si41 1.95, Si52 1.97", "O81": "H83 0.97, O82 1.45", "O82": "H84 0.98, O81 1.45"}, "hirshfeld_charges_e": {"Si41": 0.1, "C49": -0.25, "O81": -0.11, "O82": -0.13}, "gap_eV": {"r²SCAN+rVV10": 1.64, "HSE06-D3(BJ)": 2.07}, "dipole_e_Å": 0.21}, {"state": "the saddle", "is": "a saddle", "energy_eV": 0.13, "lengths_Å": {"O81–O82": 1.66, "C49–O81": 3.33, "Si41–O82": 2.08, "C49–Si41": 1.95}, "imaginary_wavenumber_per_cm": 367, "stiff_vibrations_per_cm": [2136, 2149, 3030, 3636, 3721], "bonded_neighbours_Å": {"Si41": "C49 1.95, O82 2.08, Si37 2.41, Si34 2.43, Si50 2.51", "C49": "H73 1.10, Si48 1.95, Si41 1.95, Si52 1.97", "O81": "H83 0.97", "O82": "H84 0.98, Si41 2.08"}, "hirshfeld_charges_e": {"Si41": 0.13, "C49": -0.26, "O81": -0.16, "O82": -0.09}, "gap_eV": {"r²SCAN+rVV10": 1.26, "HSE06-D3(BJ)": 1.82}, "dipole_e_Å": 0.25}, {"state": "the path's end", "is": "a minimum", "energy_eV": -5.64, "lengths_Å": {"O81–O82": 2.78, "C49–O81": 3.24, "Si41–O82": 1.67, "C49–Si41": 1.91}, "stiff_vibrations_per_cm": [1613, 2160, 2166, 3015, 3663, 3831], "bonded_neighbours_Å": {"Si41": "O82 1.67, C49 1.91, Si37 2.34, Si34 2.40", "C49": "H73 1.10, Si41 1.91, Si48 1.93, Si52 1.97", "O81": "H83 0.96, H84 0.97", "O82": "Si50 1.66, Si41 1.67"}, "hirshfeld_charges_e": {"Si41": 0.24, "C49": -0.26, "O81": -0.28, "O82": -0.28}, "gap_eV": {"r²SCAN+rVV10": 1.8, "HSE06-D3(BJ)": 2.22}, "dipole_e_Å": 0.08, "other_bonds_since_the_reactants": "Si50–O82 and O81–H84 formed, and Si41–Si50 and O82–H84 parted"}]}, "structures": {"about": "Positions in Å of the reacting groups and the atoms that hold them, with the vacuum along +z. The minima and saddles are r²SCAN+rVV10's. The slab is periodic in its plane, so two bonded atoms may be printed a cell apart.", "the path's start": "Si34 2.71 8.10 12.52; Si37 5.45 5.44 12.15; Si41 4.05 6.48 13.70; Si48 1.67 4.11 13.71; C49 3.26 4.90 14.53; Si50 5.83 7.55 14.92; Si52 4.64 3.51 14.76; H73 2.98 5.19 15.55; O81 0.59 5.60 16.22; O82 1.54 6.48 16.89; H83 0.24 5.10 16.97; H84 1.09 7.33 16.76", "the saddle": "Si34 2.71 8.09 12.52; Si37 5.42 5.49 12.23; Si41 3.98 6.51 13.86; Si48 1.67 4.07 13.69; C49 3.25 4.83 14.54; Si50 5.97 7.59 14.95; Si52 4.65 3.47 14.75; H73 2.94 5.06 15.58; O81 1.92 7.24 16.43; O82 3.39 7.34 15.67; H83 2.27 6.88 17.26; H84 3.39 8.31 15.59", "the path's end": "Si34 2.67 8.08 12.51; Si37 5.45 5.47 12.20; Si41 3.91 6.41 13.70; Si48 1.63 4.04 13.67; C49 3.18 4.84 14.50; Si50 6.23 7.73 15.22; Si52 4.61 3.51 14.77; H73 2.89 5.16 15.51; O81 2.30 7.31 16.39; O82 4.68 7.18 14.96; H83 1.95 8.08 16.85; H84 3.23 7.52 16.19"}, "notes_on_the_results": {"doubts": ["By the path's end, Si41–Si50 and O82–H84 parted too. The search didn't ask for that, and the energies include it."]}, "run_times": ["search for the step's paths with the learned potential PET-MAD and D3(BJ), 2 runs (84 atoms): 1,118 to 4,071 s each on 16 vCPUs (AMD EPYC, Intel Xeon).", "starts for a second search with the learned potential PET-MAD and D3(BJ), 2 runs (84 atoms): 249 to 277 s each on 8 vCPUs (AMD EPYC).", "searches for saddles and their ends with a learned potential, and not DFT, 2 runs (84 atoms): 143 to 439 s each on one shared H100.", "search for the lowest product with the learned potential PET-MAD and D3(BJ) (84 atoms): 472 s on 16 vCPUs (AMD EPYC).", "single points of a molecule or a capped cluster in HSE06-D3(BJ), ωB97M-V, r²SCAN+rVV10, in a triple-zeta basis, in PySCF, 4 runs (28 to 32 atoms): 189 to 400 s each on 16 vCPUs (AMD EPYC, Intel Xeon).", "single points of a molecule or a capped cluster in HSE06-D3(BJ), ωB97M-V, r²SCAN+rVV10, in a triple-zeta basis, in PySCF (4 atoms): 19 s on 8 vCPUs (Intel Xeon).", "search for open lines to the bond with the learned potential PET-MAD and D3(BJ) (84 atoms): 627 s on 16 vCPUs (AMD EPYC).", "search for an intact product with the learned potential PET-MAD and D3(BJ) (84 atoms): 332 s on 16 vCPUs (Intel Xeon)."]}